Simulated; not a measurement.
{"formula": "ZrAgSn", "space_group": "P6_3mc", "property": "electric field gradients and quadrupole couplings", "method": {"name": "r²SCAN", "program": "dft", "known_error": "In our tests on 74 crystals, 83 quadrupole couplings of various elements lay typically 10% from the measured ones, and within 25% four times in five, though small ones can be far off."}, "notes": ["The gradients are for atoms at rest. Vzz is the tensor's principal value of largest size. A coupling is the size of eQVzz/h, for the isotope's tabulated quadrupole moment Q (Stone, IAEA, INDC(NDS)-0833, 2021).", "Spin–orbit coupling is left out, which can move the gradients at and beside Sn. In our tests it moved some heavy elements' by next to nothing, and Bi's in Bi₂Se₃ by over half."], "caution": "Some of these results are doubtful; see the notes after them.", "structure": {"cell": {"a": 4.69, "c": 6.524}, "sites": [["Zr", "2a", 0, 0, 0], ["Ag", "2b", "1/3", "2/3", 0.2208], ["Sn", "2b", "1/3", "2/3", 0.7586]], "relaxed_in": "r²SCAN", "starting_structure": "a guess, made by putting other elements into a known structure and scaling its cell"}, "values": {"sites": {"Zr": {"Vzz_1e21_V_per_m2": -11.1, "asymmetry": 0.0, "Vzz_axis": "along c (towards a neighbouring Zr)", "isotope": "91Zr", "quadrupole_coupling_size_MHz": 47.1, "highest_NQR_line_MHz": 14.1}, "Ag": {"Vzz_1e21_V_per_m2": 0.82, "asymmetry": 0.0}, "Sn": {"Vzz_1e21_V_per_m2": 4.54, "asymmetry": 0.0}}}, "ground_state": {"method": "r²SCAN", "program": "dft", "energy_above_hull_meV_per_atom": 96, "magnetic_order": "none"}, "notes_on_the_results": {"notes": ["At Ag and Sn, a coarser mesh of k-points may change the gradient by up to a quarter, or by 0.04 × 10²¹ V/m² where it is small.", "The remaining notes are on the crystal's structure and ground state.", "Another structure of this formula, one built by analogy with a form of ZrCuSn, in space group Pnma, lies 6 meV per atom below the crystal."]}, "run_times": {"this_property": ["r²SCAN single point with electric field gradients (6 atoms, 3,900 k-points): 16 s on 16 vCPUs (Intel Xeon).", "r²SCAN single point with electric field gradients (6 atoms, 1,960 k-points): 72 s on 4 vCPUs (Intel Xeon).", "Together these used 9.1 vCPU-minutes."]}}